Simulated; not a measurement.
{"formula": "BaPd4Si4", "space_group": "I4/m", "property": "electric field gradients and quadrupole couplings", "method": {"name": "r²SCAN", "program": "our DFT code", "known_error": "In our tests on 74 crystals, 83 quadrupole couplings of various elements lay typically 10% from the measured ones, and within 25% four times in five, though small ones can be far off."}, "notes": ["The gradients are for atoms at rest. Vzz is the tensor's principal value of largest size. A coupling is the size of eQVzz/h, for the isotope's tabulated quadrupole moment Q (Stone, IAEA, INDC(NDS)-0833, 2021).", "The gradient at Pd is what is left of large parts that cancel. In our repeats of gradients over 0.3 × 10²¹ V/m² that passed our other checks, our DFT code's and VASP's sizes differed by over a quarter at 3 of 36 sites of Pd and 12 of 55 of Pt."], "caution": "Some of these results are doubtful; see the notes after them.", "structure": {"cell": {"a": 8.474, "c": 4.584}, "sites": [["Ba", "2a", 0, 0, 0], ["Pd", "8h", 0.1894, 0.334, 0], ["Si", "8h", 0.1162, 0.6098, 0]], "relaxed_in": "r²SCAN", "starting_structure": "a guess, made by putting other elements into another crystal's structure, and relaxing or resizing it with learned potentials"}, "values": {"sites": {"Ba": {"Vzz_1e21_V_per_m2": 12.8, "asymmetry": 0.0, "Vzz_axis": "along c", "isotope": "137Ba", "quadrupole_coupling_size_MHz": 72.9, "highest_NQR_line_MHz": 36.4}, "Pd": {"Vzz_1e21_V_per_m2": 7.48, "asymmetry": 0.22, "isotope": "105Pd", "quadrupole_coupling_size_MHz": 119, "highest_NQR_line_MHz": 35.5}, "Si": {"Vzz_1e21_V_per_m2": -1.86, "asymmetry": 0.96}}}, "ground_state": {"method": "r²SCAN", "program": "our DFT code", "energy_above_hull_meV_per_atom": 0, "magnetic_order": "none"}, "notes_on_the_results": {"notes": ["At Pd and Si, a coarser mesh of k-points may change the gradient by up to a quarter, or by 0.04 × 10²¹ V/m² where it is small.", "Where the asymmetry is near 1, Vzz's sign and axis say little.", "The remaining notes are on the crystal's structure and ground state.", "Learned potentials relaxed some other structures of this formula and put them higher, and DFT didn't calculate them, so one may still be lower."]}, "run_times": {"this_property": ["Our DFT code, r²SCAN single point with electric field gradients, 2 runs (9 atoms): 10 s (1,215 k-points) and 22 s (2,592 k-points) on 16 vCPUs (AMD EPYC)."]}}